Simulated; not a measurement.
{"formula": "LaCrO4Br", "space_group": "C2/m", "property": "Bader charges", "method": {"name": "r²SCAN, with Bader's analysis of the density", "program": "our DFT code", "known_error": "In our tests on over 100 crystals, our DFT code's and VASP's mean charges of an element differed by 0.01 e in the median, and by about 0.3 e at most, in perchlorates, where our DFT code's match a calculation with all the electrons."}, "notes": ["Sites are numbered by element in the order of the structure's list, and are given only where an element's atoms differ by 0.05 e or more.", "A Bader charge is not an oxidation state: in a salt it's usually smaller, and in an alloy it also counts how the atoms share the space.", "Our own script averages the atoms' charges, and gives any maximum of the density on a bond between two like atoms of a non-metal or metalloid to those atoms.", "The remaining notes are on the crystal's structure and ground state.", "The gap in r²SCAN is typically 20 to 30% too narrow, by our tests."], "values": {"mean_charges_e": {"La": 2.24, "Cr": 2.22, "Br": -0.66, "O": -0.95}, "charges_of_unlike_sites_e": {"O1": -0.89, "O2": -0.88, "O3": -1.01}, "mean_basin_volumes_Å3": {"La": 19.0, "Cr": 7.2, "Br": 36.3, "O": 16.6}}, "structure": {"cell": {"a": 10.512, "b": 7.396, "c": 6.916, "beta": 103.83}, "sites": [["La", "4i", 0.235, 0, 0.1348], ["Cr", "4i", 0.3639, 0, 0.7394], ["Br", "4i", 0.0238, 0, 0.7537], ["O", "4i", 0.2908, 0, 0.505], ["O", "4i", 0.4792, 0, 0.2359], ["O", "8j", 0.1806, 0.3243, 0.1408]], "relaxed_in": "r²SCAN", "starting_structure": "a calculated one from the Alexandria database"}, "ground_state": {"method": "r²SCAN", "program": "our DFT code", "energy_above_hull_meV_per_atom": 0, "magnetic_order": "none"}, "run_times": {"this_property": ["Our DFT code, r²SCAN single point with Bader charges (14 atoms, 160 k-points): 11 s on 16 vCPUs (AMD EPYC)."]}}